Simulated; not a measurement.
{"formula": "CsNaThO3", "space_group": "P2_1/m", "property": "effective masses", "method": {"name": "r²SCAN without spin–orbit coupling or phonons, as the bare bands' conductivity masses, averaged over each edge's carriers at 300 K", "program": "The DFT code and BoltzTraP2 26.3.1"}, "notes": ["A carrier's mass is the harmonic mean over directions.", "The distance to the next band is the least at one k-point, among the states within 0.1 eV of the edge.", "In reality an actinide's 5f bands are much changed by spin–orbit coupling and by correlation, which are left out, so the figures for any edge that is made of them are only a rough guide.", "Coordinates of k are in the reciprocal axes of the conventional cell.", "The remaining notes are on the crystal's structure and ground state.", "The gap in r²SCAN is typically 20 to 30% too narrow, by our tests.", "With spin–orbit coupling a gap in r²SCAN is usually too narrow, so it needn't be nearer the real one than the gap without."], "caution": "Some of these results are doubtful; see the notes after them.", "structure": {"cell": {"a": 7.368, "b": 3.763, "c": 9.802, "beta": 108.21}, "sites": [["Cs", "2e", 0.1348, 0.25, 0.1943], ["Na", "2e", 0.8462, 0.25, 0.4514], ["Th", "2e", 0.373, 0.25, 0.8299], ["O", "2e", 0.0819, 0.25, 0.6706], ["O", "2e", 0.5517, 0.25, 0.2766], ["O", "2e", 0.6724, 0.25, 0.0236]], "relaxed_in": "r²SCAN", "starting_structure": "a calculated one from the Alexandria database"}, "values": {"electron_mass_mₑ": 0.59, "electron_masses_by_direction_mₑ": {"normal to the ab plane": 0.5, "along b": 0.53, "along a": 0.82}, "electron_density_of_states_mass_mₑ": 0.59, "effective_density_of_conduction_states_at_300_K_per_cm3": 1.1e+19, "conduction_bottom_at": "Γ", "distance_to_the_next_conduction_band_eV": 0.7, "hole_mass_mₑ": 5.6, "hole_masses_by_direction_mₑ": {"at 3° from the normal to the bc plane": 3.0, "along b": 7.5, "at 3° from c": 13}, "hole_density_of_states_mass_mₑ": 6.8, "effective_density_of_valence_states_at_300_K_per_cm3": 4.5e+20, "valence_top_at": "zone-boundary point k = (0, 0, 0.5)", "distance_to_the_next_valence_band_eV": 0.08}, "ground_state": {"method": "r²SCAN", "program": "dft", "energy_above_hull_meV_per_atom": 64, "magnetic_order": "none"}, "notes_on_the_results": {"on_the_method": {"known_error": "We have no test on bands as narrow as its holes', whose masses depend strongly on the functional, and whose real carriers often hop as small polarons."}}, "run_times": {"this_property": ["r²SCAN single point with band energies, 2 runs (12 atoms, 36 k-points): 13 s (bands at 1 k-point) and 25 s (bands at 63 k-points) on 4 vCPUs (Intel Xeon).", "r²SCAN single point with band energies, 4 runs (12 atoms, 36 k-points): from 9 s (bands at 286 k-points) to 18 s (bands at 320 k-points) on 16 vCPUs (Intel Xeon), summing to 57 s.", "BoltzTraP2, band interpolation and Boltzmann transport (12 atoms, 7 bands, 523 irreducible k-points): 5 s on 4 vCPUs (Intel Xeon).", "Together these used 18 vCPU-minutes."]}}